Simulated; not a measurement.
{"formula": "PuHBr2", "space_group": "P6_3/mmc", "property": "a calculation that gave no result", "of": {"calculation": "harmonic phonons", "settings": {"functional": "r2SCAN", "listed": true}}, "method": {"name": "harmonic phonons, for the crystal as relaxed in r²SCAN+rVV10", "program": "dft"}, "notes": ["The remaining notes are on the crystal's structure and ground state.", "A partly filled 5f shell has several states in r²SCAN, and a calculation can end in one that is up to 0.1 eV per atom above the lowest, with another gap and another ranking of the magnetic orders.", "r²SCAN puts the filled 5f levels of plutonium too high and the empty ones too low, so the real gap may be much wider than r²SCAN's, as it was by 1.5 to 2 eV in our tests of three dioxides.", "With spin–orbit coupling a gap in r²SCAN+rVV10 is usually too narrow, so it needn't be nearer the real one than the gap without.", "r²SCAN+rVV10 can choose the wrong magnetic order, or give one to a crystal that really has none."], "caution": "The crystal's structure or ground state is in some doubt; see the notes after the results.", "structure": {"cell": {"a": 3.937, "c": 13.955}, "sites": [["Pu", "2b", 0, 0, 0.25], ["H", "2c", "1/3", "2/3", 0.25], ["Br", "4f", "1/3", "2/3", 0.6112]], "relaxed_in": "r²SCAN+rVV10", "starting_structure": "a calculated one, made by putting other elements into a structure from the Materials Project or the Crystallography Open Database and relaxing it with the learned potential PET-OMat"}, "ground_state": {"method": "r²SCAN+rVV10", "program": "dft", "energy_above_hull_meV_per_atom": 0, "magnetic_order": "antiferromagnetic", "kind_of_order_is_decided_in_this_method": false}, "notes_on_the_results": {"notes": ["It was stopped before it finished.", "The remaining notes are on the crystal's structure and ground state.", "The ground state's moments on plutonium are the spins alone, without the orbital moments that spin–orbit coupling brings. The real moments on plutonium, and their order, may be quite different, or they may vanish.", "The magnetic order is undecided, since the lowest states are too close to rank with confidence.", "In its magnetic order, a distortion shifts atoms by up to 0.03 Å, which is averaged out in the structure that is given."]}, "run_times": {"this_calculation": ["r²SCAN+rVV10 single point, 8 runs (32 atoms, 96 k-points, spin-polarised): 28 min to 5.5 h each on 16 vCPUs, summing to 17 h.", "r²SCAN+rVV10 single point, with its SCF unconverged, 54 runs (spin-polarised): from 32 min (32 atoms, 96 k-points) to 2.6 h (64 atoms, 48 k-points) on 16 vCPUs, summing to 92 h.", "PBEsol+U single point, with its SCF unconverged (32 atoms, 12 k-points, spin-polarised): 47 s on 16 vCPUs (Intel Xeon).", "PBEsol+U single point (32 atoms, 12 k-points, spin-polarised): 5.2 min on 16 vCPUs (AMD EPYC).", "PBEsol+U single point (32 atoms, 12 k-points, spin-polarised): 1.7 min on 4 vCPUs (Intel Xeon).", "PBEsol+U search for the lowest filling of the orbitals (32 atoms, 9 k-points, spin-polarised, light settings): 4.8 min on 16 vCPUs (AMD EPYC).", "PBEsol+U relaxation, 2 runs (32 atoms, spin-polarised): 7.9 min (60 k-points, 2 steps) and 8.8 min (12 k-points, 11 steps) on 16 vCPUs (Intel Xeon).", "PBEsol+U single point with band energies, 2 runs (32 atoms, 60 k-points, spin-polarised): 31 s (bands at 5 k-points) and 2.6 min (bands at 38 k-points) on 16 vCPUs.", "Together these used 1738 vCPU-hours."]}}